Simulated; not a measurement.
{"formula": "Cs2VF4", "space_group": "I4/mmm", "property": "lattice thermal conductivity", "of": {"temperature_K": 600}, "method": {"name": "the phonons' Boltzmann equation with three-phonon, four-phonon and isotope scattering but none by spins, and wave-like tunnelling between branches, on forces from r²SCAN+U", "program": "The DFT code, phono3py 4.13 and FourPhonon 1.3, with our own scripts for the force constants", "known_error": "In our tests near 300 K, some in PBEsol, crystals that were too anharmonic for this method or had imaginary modes came out at 0.3 to 4 times the measured value."}, "notes": ["The crystal is taken as perfectly ordered, and any mixing of its elements on one kind of site, as in a solid solution, would usually lower the conductivity, and greatly if their masses differ widely.", "An element's sites are numbered in the order in which the structure lists them.", "Wavevectors q are in the reciprocal axes of the conventional cell.", "The remaining notes are on the crystal's structure and ground state.", "In our tests on five chlorides and bromides, the gap in r²SCAN with a U was up to 1.5 eV too narrow. We have tested no fluoride, whose gap may be several eV too narrow.", "r²SCAN+U can choose the wrong magnetic order, or give one to a crystal that really has none."], "caution": "Some of these results are doubtful; see the notes after them.", "structure": {"cell": {"a": 4.27, "c": 14.757}, "sites": [["Cs", "4e", 0, 0, 0.3514], ["V", "2a", 0, 0, 0], ["F", "4c", 0, 0.5, 0], ["F", "4e", 0, 0, 0.1411]], "relaxed_in": "r²SCAN+U (U = 1 eV on V)", "starting_structure": "a calculated one from the Alexandria database"}, "values": {"conductivity_W_per_m_K": null}, "ground_state": {"method": "r²SCAN+U", "program": "dft", "energy_above_hull_meV_per_atom": 0, "magnetic_order": "antiferromagnetic"}, "notes_on_the_results": {"notes": ["The conductivity isn't settled, since in displacements as large as thermal motion's at 600 K the cubic forces are 35.6% of the harmonic ones, and we trust force constants of the lattice at rest only up to 30%. The fitted force constants give no imaginary phonon.", "Its phonons' widths are on average 10.7% of their frequencies, where we trust this perturbation theory only up to 8%. The solution itself came to 1.18 W/(m K), as a mean over directions. That and the figures below may be far off, and count as no values. In our tests, crystals that were too anharmonic mostly came out at 0.4 to 0.9 times their measured conductivities, but CuI at 4 times. The force constants were fitted to the forces in 50 randomly displaced supercells, with Born charges found by perturbation theory with PBEsol+U, on the crystal as relaxed in that, with a U of 2.4 eV on V.", "By direction, the solution came to 1.43 W/(m K) in the plane of a and b, and 0.68 along c.", "The forces are those of the antiferromagnetic state that was calculated, at 0 K. Its spins then have less symmetry than the crystal, so the fit averages the force constants over their domains, and misses the harmonic forces by 0.9%. Heat that the spins carry is left out, and so is their scattering of phonons. That scattering would lower the lattice's part, above all where the spins are disordered. In our test at 300 K, MnF₂, MnO and MnTe, and NiO and Fe₂O₃ with a U, came out at 0.7 to 1.4 times their measured conductivities, but Cr₂O₃ at 3.4 times.", "The heat capacity is 2.11 MJ/(m³ K). In displacements as large as classical thermal motion's, the cubic forces are 36% of the harmonic ones. The strongest bonds set that figure, which says little of a loosely held atom. Over all the modes, most of which carry little heat, the phonons' widths are on average 10.7% of their frequencies. Four-phonon collisions make 15% of the scattering of those that carry the heat.", "Half of the heat is carried by phonons below 36 cm⁻¹, and nine tenths below 239, in a spectrum that reaches 450. Half is carried by free paths of over 12 nm, in modes that hold 0.85% of the heat capacity. Half is carried by phonons that are faster than 2.0 km/s, and half by those that live longer than 5.4 ps. These medians follow whichever modes still carry the heat, so more scattering can raise them. Those figures are of the mean over directions. In the worst one, half of the heat is carried by modes that hold 0.10% of the heat capacity, and the carriers' velocities have a median component that way of 1.4 km/s, and their lifetimes a median of 14 ps. In the best, those are 0.68%, 1.7 km/s and 4.6 ps.", "By frequency, in steps of 50 cm⁻¹ from zero, the shares of the heat are 67, 13, 4, 3, 4 and 6%, with 3% above 300. By branch, counted from the lowest at each wavevector, the first 6 carry 30, 23, 22, 1, 3 and 2%, and the other 15 together 20%.", "These are the 8 modes with the largest shares of the heat on this mesh of 2,250 wavevectors, each with its number of equivalent wavevectors, its frequency, speed and lifetime, and their joint share: branch 3 at q = (1/15, 0, 1/5), ×8, 24 cm⁻¹, 3.7 km/s, 19 ps, 4.6%; branch 3 at q = (1/15, 0, 0), ×4, 22 cm⁻¹, 4.1 km/s, 22 ps, 4.0%; branch 1 at q = (1/15, 0, 0), ×4, 8 cm⁻¹, 1.6 km/s, 94 ps, 2.6%; branch 2 at q = (1/15, 0, 1/5), ×8, 15 cm⁻¹, 2.3 km/s, 19 ps, 1.8%; branch 3 at q = (1/15, 1/15, 1/5), ×8, 32 cm⁻¹, 3.7 km/s, 7.4 ps, 1.7%; branch 2 at q = (1/15, 1/15, 1/5), ×8, 19 cm⁻¹, 2.2 km/s, 21 ps, 1.7%; branch 1 at q = (0, 0, 1/5), ×2, 6 cm⁻¹, 1.4 km/s, 190 ps, 1.6%; branch 2 at q = (0, 0, 1/5), ×2, 6 cm⁻¹, 1.4 km/s, 190 ps, 1.6%. The modes nearest Γ also stand for the longer waves that the mesh misses, so their shares, and those of the lowest frequencies, depend on the mesh. The four-phonon rates are sampled at random, so the lifetime and share of a mode that is scattered mostly that way can be far off.", "It would be 17% higher without four-phonon scattering, the same with one isotope of each element, and 1% lower by relaxation times, which treat every collision as resisting the flow. Tunnelling between modes gives 18% of it, or 0.21 W/(m K), which is left out of the shares of the heat above. Our own correction for the longest sound waves, which phono3py's mesh samples poorly, gives 9% of the conductivity. In grains of 100 nm, whose walls scatter every phonon, it is 0.99 W/(m K), or 84% as much. That includes 0.21 W/(m K) of tunnelling, which was calculated again with the walls' scattering added to the modes' widths. Of the heat in those grains, tunnelling aside, half is carried below 43 cm⁻¹ and nine tenths below 258, and the lowest three branches carry 69%. With tunnelling, the conductivity within such a grain is 1.23 W/(m K) along a, 1.23 along b and 0.53 along c. Tunnelling isn't calculated again for the mean values without four-phonon scattering and with one isotope of each element, but is held at 0.21 W/(m K).", "By the fitted force constants, the lowest optical mode at Γ is 59 cm⁻¹, moving the atoms mostly perpendicular to c, with 95% of its kinetic energy on Cs; and the lowest mode of the waves that double the cell, at the zone-boundary point q = (0, 0, 1), is 23 cm⁻¹, moving the atoms mostly perpendicular to c, with 64% of its kinetic energy on Cs, 21% on F (11% on F1) and 15% on V. Under 40 cm⁻¹ the fit can be off by tens of cm⁻¹, and can hide a weak instability. A mode can be low because its atoms are heavy, so these shares needn't show which atom is held most loosely.", "At 600 K its phonons are strongly damped. Heat then also shifts their frequencies, which is left out, and can change the value by a third or more.", "A separate calculation of its harmonic spectrum, by frozen waves, found no imaginary mode at its own wavevectors."]}, "run_times": {"this_property": ["Drawing of randomly displaced supercells: 1 s on 4 vCPUs (AMD EPYC).", "r²SCAN+U single point, 52 runs (spin-polarised): from 8 s (56 atoms, 4 k-points) to 81 s (70 atoms, 9 k-points) on 16 vCPUs, summing to 21 min.", "r²SCAN+U single point, 2 runs (42 atoms, 2 k-points, spin-polarised): 32 to 33 s each on 4 vCPUs (Intel Xeon).", "PBEsol+U single point, 2 runs (14 atoms, spin-polarised): 15 s (36 k-points) and 32 s (144 k-points) on 4 vCPUs (Intel Xeon).", "PBEsol+U relaxation (14 atoms, 36 k-points, spin-polarised, 6 steps): 18 s on 4 vCPUs (Intel Xeon).", "PBEsol+U single point with band energies, 2 runs (14 atoms, 144 k-points, spin-polarised): 11 s (bands at 28 k-points) and 15 s (bands at 64 k-points) on 16 vCPUs (Intel Xeon).", "PBEsol+U DFPT permittivity and Born charges with their ground state (14 atoms, 75 k-points, further k-points of its own for the field's response, spin-polarised): 34 s on 16 vCPUs (Intel Xeon).", "phono3py and FourPhonon, phonon Boltzmann transport with three-phonon scattering and randomly sampled four-phonon processes, after a fit of force constants to given forces (7 atoms, 2,250 three-phonon q-points): 3.5 min on 16 vCPUs (Intel Xeon).", "Together these used 7.1 vCPU-hours."]}}